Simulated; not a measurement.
{"material": "amorphous Ge₃₂Se₂₅Te₂₄S₁₉", "nominal_atomic_percent": {"Ge": 32.0, "S": 19.0, "Se": 25.0, "Te": 24.0}, "how_its_cells_were_made": "A learned potential (a NEP) cooled 6 melts of about 100 atoms (starting temperature 1200 K) at 0.7 K/ps, under 0.3 GPa, and another, PET-MAD, annealed them. VASP, in r²SCAN+rVV10 without spin, then relaxed each glass's atoms and volume at 0 K. The melts were cooled under a load, which was chosen to bring six trial glasses near their measured densities. So fast a quench leaves more disorder than a real glass has, and the composition may really crystallise or unmix.", "cells": 6, "density": {"method": "The volume that VASP's r²SCAN+rVV10 gave after the learned potential's quench.", "known_error": "It was about 4% under the measured density in 32 chalcogenide glasses and films.", "g_per_cm3": 4.29}, "thermal_conductivity": {"method": "Calculated by the harmonic theory of Allen and Feldman, in r²SCAN+rVV10 without spin, by our plane-wave PAW DFT code. That relaxed each cell's atoms again at its volume, to 0.003 eV/Å, and found its force constants by perturbation theory, at 300 eV and Γ. They were interpolated to 4×4×4 wavevectors, with the long-ranged forces of the Born charges. A mode's diffusivity sums its couplings to the others by the heat flux, and we gave that sum's delta function a Gaussian's standard deviation of 0.42 to 0.43 meV, which is four spacings of the lower half of the modes. The modes have Bose–Einstein statistics, and the structure is frozen at every temperature. Anharmonicity, the long free paths of sound waves, any electrons' heat and a film's interfaces are left out.", "known_error": "It usually reads low, and it failed its check on changes. For about 35 chalcogenide glasses and films at room temperature, it gave a median of about 0.75 of the measured value, and 0.6 to 1.15 for eight in ten. Most bulk selenides read about 0.7, as did Ge₂Sb₂Te₅, the best-measured film, while one laboratory's films and two Te-rich glasses mostly read high. It followed the changes among bulk Ge–Ga–Se glasses, but among like tellurides it did worse than assuming none. Other temperatures are unchecked, and many such glasses soften or crystallise below 600 K.", "numerical_tests": "In tests on about ten chalcogenide cells, another k-point moved the value at 300 K by up to 4%, and the recommended 500 eV by about 1% at most. Leaving out the Born charges' forces lowered it by 2 to 6%. VASP's force constants, with our own sum, gave 7% more in one cell. Twice the atoms moved GeSe₂'s by −1 ± 3%.", "at_300_k_w_per_m_k": 0.137, "its_standard_error_over_the_cells": 0.002, "by_cell_at_300_k_w_per_m_k": {"1": 0.133, "2": 0.131, "3": 0.134, "4": 0.147, "5": 0.136, "6": 0.14}, "thermal_diffusivity_at_300_k_mm2_per_s": 0.109, "by_temperature_w_per_m_k": {"100 K": 0.124, "150 K": 0.131, "200 K": 0.134, "250 K": 0.136, "300 K": 0.137, "400 K": 0.138, "500 K": 0.138, "600 K": 0.139}}, "minimum_thermal_conductivity": {"method": "Cahill and Pohl's formula, for comparison, with the speeds of sound from Voigt's averages of VASP's r²SCAN+rVV10 elastic constants. For those a learned potential proposed how the ions follow a strain.", "known_error": "It reads high. For about 35 chalcogenides, the value at 300 K was a median 1.3 times the measured one, and 1.1 to 2.1 for eight in ten. Such cells' Young's moduli average about 14% under the measured ones, so the speeds are probably a little low.", "longitudinal_and_transverse_speeds_km_per_s": [2.3, 1.28], "at_300_k_w_per_m_k": 0.27, "at_high_temperature_w_per_m_k": 0.27}, "thermodynamics": {"method": "Our harmonic sums over the same r²SCAN+rVV10 modes of our DFT code, at constant volume.", "known_error": "They weren't checked against measurements. They leave out anharmonicity, expansion, the glass transition and the configurational entropy.", "heat_capacity_j_per_g_k": {"100 K": 0.207, "150 K": 0.25, "200 K": 0.272, "250 K": 0.285, "300 K": 0.293, "400 K": 0.301, "500 K": 0.305, "600 K": 0.308}, "vibrational_entropy_at_300_k_j_per_k_and_mole_of_atoms": 39.7, "zero_point_energy_mev_per_atom": 29.5}, "vibrations": {"method": "Our sums over the same harmonic r²SCAN+rVV10 modes and Allen–Feldman diffusivities of our DFT code, with the cells pooled. A participation ratio is 1 where all atoms share a mode's energy equally.", "known_error": "They weren't checked against measurements. In four cells of various glasses, VASP's wavenumbers agreed within about 5 cm⁻¹ (root mean square). So small a cell describes the lowest band poorly, and overstates a localised mode's participation ratio.", "columns": ["per cent of the modes", "their mean diffusivity in mm²/s", "per cent of the conductivity at 300 K", "their mean participation ratio at Γ", "per cent of the infrared intensity at Γ, by the Born charges of every cell"], "by_wavenumber_per_cm": {"0 to 50": [15.4, 0.298, 45.0, 0.36, 1.3], "50 to 100": [25.2, 0.153, 37.5, 0.4, 4.4], "100 to 150": [15.2, 0.065, 9.4, 0.27, 7.8], "150 to 200": [11.1, 0.026, 2.7, 0.14, 8.4], "200 to 250": [10.3, 0.02, 1.8, 0.1, 16.1], "250 to 300": [9.5, 0.023, 1.8, 0.11, 18.5], "300 to 350": [5.0, 0.018, 0.7, 0.05, 17.7], "350 to 400": [6.5, 0.018, 0.9, 0.06, 22.8], "400 to 450": [1.6, 0.007, 0.1, 0.04, 3.0], "450 to 500": [0.1, 0.0, 0.0, 0.02, 0.0]}}, "dielectric_response": {"method": "Perturbation theory in r²SCAN+rVV10 by our DFT code, on one shifted k-point, with the ions' part from the harmonic modes at Γ. One soft mode can dominate that part in a cell, so these are medians over every cell.", "known_error": "These weren't checked against measurements, and defect levels in a quenched cell's gap can inflate them. In 99 chalcogenide cells the electronic constant was a median 6% above that of a method in VASP, and the static one 9%. In cells 1, 2, 3 and 6, the program warned that the k-points may be too few for this response.", "electronic_dielectric_constant": 8.35, "static_dielectric_constant": 13.1, "mean_born_charges_e": {"Ge": 2.4, "S": -1.68, "Se": -1.36, "Te": -0.45}}, "run_times": ["r²SCAN+rVV10 relaxation, perturbation theory with a field and Allen–Feldman sums in our DFT code, 6 runs (100 atoms): 834 to 1,131 s each on 16 vCPUs (AMD EPYC)."]}